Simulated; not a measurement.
{"subject": "A step of wet etching: the Si–H bond of SiH(GeH₃)₂–H, attacked in water by H₂O₂ with NH₃, as an oxidant, with 3 further water molecules", "context": "The cluster is a free molecule that stands for one site of SiGe, with no lattice to hold it. The etchant is met in the SC-1 clean. Clusters and etchants are crossed systematically, so this needn't be a workable etch, and one step's rate isn't a film's etch rate.", "cluster_smiles": "[GeH3][SiH:1]([GeH3])[H:2]", "etchant_smiles": "[OH:3][OH:4].N", "numbered_atoms": "1 is the centre, 2 leaves it, and 3 or an atom like it attacks, and parts from 4. Protons on N, O, S and halogens are free to move, so the names are of the starting forms.", "total_charge": 0, "method": {"search": "A learned potential (OrbMol-v2), with a correction for the solvent that we fitted to DFT, searched at random for the complexes, intermediates and saddles, with protons passing directly or by way of the other molecules. It kept only paths on which the named etchant breaks the named bond, though a water may bind the centre too, and which leave the cluster's other bonds whole. So an attack by another of the molecules, on another bond or on a capping group may be faster. Most of that search ran on a quicker network that we taught to copy the potential, which then refined the lowest. All structures are closed shells, so no path by way of radicals, or of the solid's own electrons and holes, was searched.", "structures_and_vibrations": "B3LYP-D4 in PySCF, in a C-PCM continuum of water with SMD's radii (but at least 2 Å for metals), then converged the lowest candidates, followed each saddle downhill to both its ends by relaxations in short steps, and gave the vibrations, by differences of its forces. Its basis is def2-SVP on H to F, and def2-TZVP on heavier atoms without the main groups' f functions, with diffuse functions on N, chalcogens and halogens. Every structure, vibration and energy here is from DFT or beyond. ", "energies": "Final energies are single points by PySCF, in the def2-TZVPD basis with density fitting, in SMD's continuum of water at 25 °C, with SMD18's radii for Br and I and at least 2 Å for each metal. Elements past Kr have def2's scalar-relativistic core potentials, and there is no other relativity, no spin–orbit coupling and no counterpoise correction. The second continuum is C-PCM, with 1.2 times the van der Waals radii (1.32 Å for H, and at least 2.4 Å for metals) and no surface tensions. The values in a vacuum are on the same structures. There most ions with two or more negative charges don't bind their last electrons, which only the basis holds in. CCSD(T) is a composite estimate of its basis limit in a vacuum, with ωB97M-V's solvation energy added: Hartree–Fock in quadruple zeta, MP2's correlation extrapolated from triple and quadruple zeta (both by PySCF), and Psi4's DLPNO-CCSD(T) less its local MP2 in triple zeta, with its normal cut-offs, but for a tight one on pairs and looser ones on triples. The bases are jun-cc-pV(n+d)Z for H, B to F and Al to Cl, cc-pwCVnZ for the d block, and aug-cc-pwCVnZ less its highest diffuse shell for the heavier p block, with core potentials from Cu on. The d block's outer cores and the heavier p block's d shells are correlated, and other cores are frozen. On 14 small reactions of ours, the local approximation was 0.014 eV (0.6% of their mean size) from canonical CCSD(T) on average, and at most 0.04 eV (3%), and bound every complex a little too weakly. ωB97M-V was repeated in def2-QZVPPD, as a check of the basis. Psi4 repeated ωB97M-V as a second code, with PCMSolver's IEF-PCM on the same spheres, in the median of five tilings. It began from PySCF's orbitals in a small basis, and took from PySCF SMD's surface tensions and any core potentials' integrals.", "charges_and_bond_orders": "Charges, Wiberg's bond orders (both in intrinsic atomic orbitals) and frontier levels are ωB97M-V's in SMD. Atoms are numbered by their lines in that point's own structure, and angles are in degrees.", "free_energies": "A free energy adds to each method's energy the zero-point and thermal terms of a rigid rotor and harmonic oscillator, with Grimme's free-rotor entropy for soft modes, at 1 mol/L. Each state is the lowest arrangement that was found for it, with no symmetry number or entropy of conformers, so values are for one bond. Changes of conformer and of hydrogen bonds, the moves of protons away from an intermediate's centre or within the reactants' and products' complexes, and a metal's uptake of water are all taken to be fast.", "barriers_and_rates": "The barrier is the largest rise in free energy along the path, from the separate reactants, their complex, or any intermediate that is reached before that rise's top. B3LYP-D4, with estimated thermal terms, judges which minima off the path are so reached. But where such a minimum seemed deep enough to raise the barrier, and its way in lay within about 30 kJ/mol of that top, ωB97M-V at 25 °C settles it for all methods. Every method's barrier is along the path that is lowest by ωB97M-V, which needn't be its own lowest. Rates are Eyring's, with no tunnelling or recrossing. The continuum is that of pure water at 25 °C at every temperature, which is a rough stand-in for a hot or concentrated bath, and its own entropy is counted in the energy. Bringing molecules together costs a gas's entropy here, so a barrier from the separate reactants probably grows too fast with temperature, by roughly 15 kJ/mol in 100 K, and these rates give no reliable activation energy."}, "known_errors": "These calculations missed their check against measurements, in every method. On 31 measured rates of molecules in water, ωB97M-V's barriers are 13 kJ/mol (17%) off on average, which is over a hundredfold in rate. It orders 49 of 53 clearly different pairs of molecules' rates rightly, but its differences are about as far off as the measured ones are large. Against 19 etch rates of Si, Ge and their compounds, each taken as one site's barrier, it's 27 kJ/mol (30%) off, and orders only 16 of 21 clear pairs rightly, so it doesn't predict selectivities. Its 22 activation energies are 30 kJ/mol (51%) too low on average. No molecule tested an oxidation, fluoride's attack on Si, or any bond of Si or Ge but Si–O, and nothing tested HfO₂, ZrO₂, a low-k film or any III–V compound but AlN. For Si–Si and Si–H bonds, ωB97M-V's barriers are 4 kJ/mol (5%) off on average against five etch rates of silicon, in baths with no oxidant. In our oxidations by peroxides, ωB97M-V is on average 14 kJ/mol (about 12% of the barrier) above CCSD(T) at 100 highest saddles whose O–O is over 1.7 Å, by up to 49, but on average level with it at 292 shorter ones. So a barrier with a long O–O is probably too high, and its choice between two mechanisms with unlike O–O lengths is unreliable. The products' complex is the lowest oxidised form that was found, which may lie further steps beyond the last saddle. In our own tests, three new searches in place of the one, with an earlier and less thorough way of following them up, moved 102 barriers by 4 kJ/mol (6%) on average, 13 of them by over 10, and by at most 26. Converging and vibrating the structures again in a triple-zeta basis on every atom moved 21 smaller cases' barriers by 1.2 kJ/mol (1.4%) on average, and by at most 4. The forces leave out the grid's response. Adding it, on a finer grid, moved 34 structures' free energies by 0.3 kJ/mol on average (0.4% of a typical barrier), and by at most 3.", "separate_reactants": {"about": "The zero of every level is the cluster alone at 1 mol/L, and the etchant together with its waters at 1 mol/L, each in the continuum. That leaves out the coming together of NH₃ and H₂O₂ from a dilute bath, whose free energy is +3 kJ/mol by ωB97M-V at 1 mol/L, from three waters round each.", "cluster": {"centre": "Si2", "centre's_charge": 0.28, "centre's_neighbours": [{"atoms": "Si2–H7", "group": "H, which leaves", "length_ang": 1.488, "bond_order": 0.96, "charge": -0.12}, {"atoms": "Si2–Ge1", "group": "GeH₃", "length_ang": 2.391, "bond_order": 1.0, "charge": 0.23, "angle_from_the_leaving_atom": 110}, {"atoms": "Si2–Ge3", "group": "GeH₃", "length_ang": 2.39, "bond_order": 1.0, "charge": 0.23, "angle_from_the_leaving_atom": 110}, {"atoms": "Si2–H8", "group": "H", "length_ang": 1.488, "bond_order": 0.96, "charge": -0.12, "angle_from_the_leaving_atom": 108}], "highest_filled_eV": -9.557, "lowest_empty_eV": 1.316}, "etchant_with_its_waters": {"molecules": "H₂O₂ + NH₃ + 3 H₂O", "highest_filled_eV": -10.094}}, "mechanism": "oxidation in several steps", "lowest_path_found": [{"point": "the reactants' complex", "molecules": "Ge₂SiH₈ + H₂O₂ + NH₃ + 3 H₂O", "free_energy_at_25_C_kJ_per_mol": {"ωB97M-V": 27.3, "PBE0-D3(BJ)": 24.9, "r²SCAN-D4": 27.6, "LC-ωPBE-D3(BJ)": 25.2, "ωB97M-V in C-PCM": 42.4}, "energy_without_thermal_terms_by_ωB97M-V_kJ_per_mol": -27.4, "centre": "Si2", "centre's_charge": 0.28, "centre's_neighbours": [{"atoms": "Si2–H4", "group": "H, which leaves", "length_ang": 1.488, "bond_order": 0.96, "charge": -0.12}, {"atoms": "Si2–Ge1", "group": "GeH₃", "length_ang": 2.39, "bond_order": 1.0, "charge": 0.22, "angle_from_the_leaving_atom": 110}, {"atoms": "Si2–Ge3", "group": "GeH₃", "length_ang": 2.39, "bond_order": 1.0, "charge": 0.23, "angle_from_the_leaving_atom": 109}, {"atoms": "Si2–H14", "group": "H", "length_ang": 1.488, "bond_order": 0.96, "charge": -0.11, "angle_from_the_leaving_atom": 108}]}, {"point": "saddle 1", "what": "Between the two ends of its descents, Si2–O6 forms and H19 moves from O6 to N7.", "unstable_mode_per_cm": "95i", "that_mode_mostly_changes": ["Si2–O6"], "free_energy_at_25_C_kJ_per_mol": {"ωB97M-V": 59.3, "PBE0-D3(BJ)": 60.7, "r²SCAN-D4": 52.2, "LC-ωPBE-D3(BJ)": 60.8, "ωB97M-V in C-PCM": 66.0}, "energy_without_thermal_terms_by_ωB97M-V_kJ_per_mol": -0.1, "centre": "Si2", "centre's_charge": 0.37, "centre's_neighbours": [{"atoms": "Si2–H4", "group": "H, which leaves", "length_ang": 1.483, "bond_order": 0.94, "charge": -0.14}, {"atoms": "Si2–Ge1", "group": "GeH₃", "length_ang": 2.388, "bond_order": 0.98, "charge": 0.21, "angle_from_the_leaving_atom": 117}, {"atoms": "Si2–Ge3", "group": "GeH₃", "length_ang": 2.393, "bond_order": 0.97, "charge": 0.2, "angle_from_the_leaving_atom": 120}, {"atoms": "Si2–O6", "group": "O(O)", "length_ang": 2.287, "bond_order": 0.17, "charge": -0.53, "hydrogen_bonds_accepted": 2, "angle_from_the_leaving_atom": 80}, {"atoms": "Si2–H14", "group": "H", "length_ang": 1.529, "bond_order": 0.84, "charge": -0.22, "angle_from_the_leaving_atom": 99}], "other_changing_bonds": [{"atoms": "O6–H19", "length_ang": 1.498, "bond_order": 0.21}, {"atoms": "N7–H19", "length_ang": 1.106, "bond_order": 0.66}]}, {"point": "intermediate 1", "what": "an adduct", "molecules": "Ge₂SiH₉O₂⁻ + NH₄⁺ + 3 H₂O", "free_energy_at_25_C_kJ_per_mol": {"ωB97M-V": 50.6, "PBE0-D3(BJ)": 51.5, "r²SCAN-D4": 42.9, "LC-ωPBE-D3(BJ)": 60.6, "ωB97M-V in C-PCM": 51.7}, "energy_without_thermal_terms_by_ωB97M-V_kJ_per_mol": -11.9, "centre": "Si2", "centre's_charge": 0.57, "centre's_neighbours": [{"atoms": "Si2–H4", "group": "H, which leaves", "length_ang": 1.492, "bond_order": 0.9, "charge": -0.17}, {"atoms": "Si2–Ge1", "group": "GeH₃", "length_ang": 2.551, "bond_order": 0.74, "charge": 0.0, "angle_from_the_leaving_atom": 90}, {"atoms": "Si2–Ge3", "group": "GeH₃", "length_ang": 2.412, "bond_order": 0.92, "charge": 0.15, "angle_from_the_leaving_atom": 122}, {"atoms": "Si2–O5", "group": "O(O)", "length_ang": 1.89, "bond_order": 0.38, "charge": -0.53, "hydrogen_bonds_accepted": 2, "angle_from_the_leaving_atom": 91}, {"atoms": "Si2–H14", "group": "H", "length_ang": 1.491, "bond_order": 0.9, "charge": -0.17, "angle_from_the_leaving_atom": 117}]}, {"point": "saddle 2", "what": "Between the two ends of its descents, H4–O5 forms, Si2–H4 breaks and O5–O6 breaks.", "unstable_mode_per_cm": "648i", "that_mode_mostly_changes": ["H4–O5", "O5–O6"], "free_energy_at_25_C_kJ_per_mol": {"ωB97M-V": 118.0, "PBE0-D3(BJ)": 100.4, "r²SCAN-D4": 66.6, "LC-ωPBE-D3(BJ)": 138.8, "ωB97M-V in C-PCM": 119.0}, "energy_without_thermal_terms_by_ωB97M-V_kJ_per_mol": 59.5, "centre": "Si2", "centre's_charge": 0.59, "centre's_neighbours": [{"atoms": "Si2–H4", "group": "H, which leaves", "length_ang": 1.611, "bond_order": 0.53, "charge": -0.17}, {"atoms": "Si2–Ge1", "group": "GeH₃", "length_ang": 2.402, "bond_order": 0.94, "charge": 0.16, "angle_from_the_leaving_atom": 97}, {"atoms": "Si2–Ge3", "group": "GeH₃", "length_ang": 2.421, "bond_order": 0.9, "charge": 0.16, "angle_from_the_leaving_atom": 92}, {"atoms": "Si2–O5", "group": "O(O)", "length_ang": 1.759, "bond_order": 0.55, "charge": -0.56, "hydrogen_bonds_accepted": 1, "angle_from_the_leaving_atom": 62}, {"atoms": "Si2–H14", "group": "H", "length_ang": 1.512, "bond_order": 0.81, "charge": -0.22, "angle_from_the_leaving_atom": 155}], "other_changing_bonds": [{"atoms": "H4–O5", "length_ang": 1.735, "bond_order": 0.21}, {"atoms": "O5–O6", "length_ang": 1.688, "bond_order": 0.72}]}, {"point": "the products' complex", "molecules": "Ge₂SiH₇O⁻ + NH₄⁺ + 4 H₂O", "free_energy_at_25_C_kJ_per_mol": {"ωB97M-V": -383.4, "PBE0-D3(BJ)": -386.1, "r²SCAN-D4": -390.6, "LC-ωPBE-D3(BJ)": -386.4, "ωB97M-V in C-PCM": -381.5}, "energy_without_thermal_terms_by_ωB97M-V_kJ_per_mol": -448.2, "centre": "Si2", "centre's_charge": 0.8, "centre's_neighbours": [{"atoms": "Si2–H4", "group": "H(N), which leaves", "length_ang": 4.529, "bond_order": 0, "charge": 0.35}, {"atoms": "Si2–Ge1", "group": "GeH₃", "length_ang": 2.403, "bond_order": 0.92, "charge": 0.14}, {"atoms": "Si2–Ge3", "group": "GeH₃", "length_ang": 2.405, "bond_order": 0.92, "charge": 0.14}, {"atoms": "Si2–O6", "group": "O", "length_ang": 1.618, "bond_order": 0.89, "charge": -1.02, "hydrogen_bonds_accepted": 3}, {"atoms": "Si2–H14", "group": "H", "length_ang": 1.498, "bond_order": 0.88, "charge": -0.18}], "imaginary_modes_counted_as_real_per_cm": ["4i"]}], "barrier": {"at_25_C_kJ_per_mol": {"ωB97M-V": 118.0, "PBE0-D3(BJ)": 100.4, "r²SCAN-D4": 66.6, "LC-ωPBE-D3(BJ)": 138.8, "ωB97M-V in C-PCM": 119.0}, "range_over_the_methods_kJ_per_mol": 72.2, "that_range_as_percent_of_ωB97M-V's_barrier": 61, "by_ωB97M-V_it_runs": "from the separate reactants to saddle 2", "its_parts_by_ωB97M-V_kJ_per_mol": {"energy_in_a_vacuum": 79.6, "the_continuum": -20.1, "zero_point_energy": 4.2, "thermal_enthalpy": 0.0, "minus_T_times_entropy": 54.4}, "the_same_rise_by_the_structures'_B3LYP-D4_kJ_per_mol": 108.6, "the_same_rise_in_repeats_kJ_per_mol": {"ωB97M-V/def2-QZVPPD": 119.8, "ωB97M-V by Psi4": 117.5}}, "rates": [{"celsius": 25, "barrier_by_ωB97M-V_kJ_per_mol": 118.0, "log10_of_the_rate_per_second_with_1_mol_per_L_of_etchant_with_its_parts_together": {"ωB97M-V": -7.9, "PBE0-D3(BJ)": -4.8, "r²SCAN-D4": 1.1, "LC-ωPBE-D3(BJ)": -11.5, "ωB97M-V in C-PCM": -8.1}}, {"celsius": 80, "barrier_by_ωB97M-V_kJ_per_mol": 128.3, "log10_of_the_rate_per_second_with_1_mol_per_L_of_etchant_with_its_parts_together": {"ωB97M-V": -6.1, "PBE0-D3(BJ)": -3.5, "r²SCAN-D4": 1.5, "LC-ωPBE-D3(BJ)": -9.2, "ωB97M-V in C-PCM": -6.3}}], "net_reaction": {"about": "That bond's reaction with the neutral reagent, between separate molecules in the continuum with no explicit water, each at 1 mol/L but for water, which is pure. The path's own products may differ from these, as by taking up water. Against eight measured equilibria, ωB97M-V's net reactions are 28 kJ/mol (109%) too favourable for the four in which HF replaces a borate's OH, and 6 (47%) off on average for the rest.", "smiles": "OO + [GeH3][SiH2][GeH3] >> O + O[SiH]([GeH3])[GeH3]", "free_energy_at_25_C_kJ_per_mol": {"ωB97M-V": -401.6, "PBE0-D3(BJ)": -395.4, "r²SCAN-D4": -398.2, "LC-ωPBE-D3(BJ)": -402.0, "CCSD(T)": -413.0, "ωB97M-V in C-PCM": -399.1}, "energy_without_thermal_terms_by_ωB97M-V_kJ_per_mol": -418.6}, "starts_in_the_search": 7960, "series": ["Si–H, with H or GeH₃ on the centre, in which what changes is the number of GeH₃ groups on the centre", "MH–H with two M′H₃ groups, in which what changes is the elements M and M′", "SiH(GeH₃)₂–H with each etchant"], "structures_ang": {"the separate cluster": ["Ge -1.961 -0.333 0.190", "Si 0.163 0.576 0.803", "Ge 1.845 -0.081 -0.761", "H -2.370 0.162 -1.212", "H -1.897 -1.874 0.157", "H -3.062 0.081 1.189", "H 0.534 0.108 2.167", "H 0.075 2.062 0.844", "H 1.973 -1.617 -0.805", "H 3.225 0.506 -0.394", "H 1.476 0.410 -2.177"], "the reactants' complex": ["Ge -1.424 1.789 0.487", "Si -2.472 0.565 -1.278", "Ge -0.961 0.254 -3.103", "H -2.920 -0.764 -0.780", "O 2.698 -1.775 0.839", "O 2.545 -0.447 1.383", "N 2.429 1.036 -0.809", "O 0.243 -2.390 -0.063", "O -1.428 -1.737 1.989", "O 0.560 -0.382 3.269", "H -1.255 3.266 0.072", "H -0.033 1.214 0.797", "H -2.266 1.745 1.780", "H -3.677 1.303 -1.749", "H -1.645 -0.435 -4.302", "H 0.231 -0.625 -2.665", "H -0.395 1.608 -3.578", "H 1.775 -2.003 0.529", "H 2.508 0.152 0.539", "H 1.765 0.631 -1.473", "H 2.105 1.986 -0.614", "H 3.324 1.122 -1.297", "H -0.435 -2.126 0.610", "H 0.067 -1.841 -0.842", "H -0.773 -1.193 2.498", "H -2.156 -1.132 1.783", "H 1.266 -0.368 2.575", "H 0.325 0.549 3.401"], "saddle 1": ["Ge -0.344 0.491 -3.124", "Si -1.467 0.142 -1.046", "Ge -1.442 1.911 0.565", "H -1.621 -1.263 -0.596", "O 1.189 -1.453 -0.541", "O 0.588 -0.202 -0.103", "N 2.403 1.572 -0.685", "O -0.204 -3.302 0.964", "O -1.279 -1.631 2.874", "O 0.973 -0.150 2.507", "H -0.601 1.937 -3.619", "H -0.906 -0.440 -4.229", "H 1.188 0.293 -3.109", "H -2.882 0.374 -1.578", "H -0.048 2.519 0.839", "H -1.998 1.442 1.932", "H -2.352 3.074 0.098", "H 0.683 -2.127 -0.019", "H 1.633 0.814 -0.451", "H 3.173 1.149 -1.214", "H 1.992 2.323 -1.248", "H 2.776 1.975 0.180", "H -0.682 -2.752 1.634", "H -0.904 -3.696 0.422", "H -0.478 -1.046 2.831", "H -1.999 -1.084 2.522", "H 0.863 -0.163 1.506", "H 1.746 -0.705 2.686"], "intermediate 1": ["Ge 3.589 -0.136 -2.277", "Si 1.675 0.356 -0.664", "Ge 0.079 -0.697 -2.135", "H 2.372 -0.401 0.415", "O 0.202 0.671 0.478", "O 0.586 1.404 1.681", "N -2.227 1.802 -0.103", "O 0.590 -0.710 3.452", "O -1.197 -1.445 1.445", "O -3.693 -0.374 0.961", "H 4.992 0.321 -1.736", "H 3.875 -1.630 -2.665", "H 3.557 0.553 -3.687", "H 1.961 1.817 -0.748", "H 0.199 -0.084 -3.552", "H -1.421 -0.636 -1.751", "H 0.432 -2.197 -2.290", "H -2.858 -0.846 1.202", "H 0.666 0.678 2.353", "H -2.895 1.092 0.277", "H -1.248 1.436 0.049", "H -2.397 1.936 -1.105", "H 1.409 -1.229 3.426", "H -0.039 -1.197 2.874", "H -1.020 -2.242 0.922", "H -0.685 -0.718 0.998", "H -2.352 2.696 0.381", "H -4.151 -0.221 1.801"], "saddle 2": ["Ge 1.661 -1.318 1.835", "Si -0.380 -0.053 1.827", "Ge -0.966 0.263 4.155", "H 0.299 1.407 1.752", "O -0.684 0.934 0.403", "O -1.618 0.266 -0.835", "N 1.628 1.199 -1.203", "O -0.334 -2.010 -1.577", "O 0.821 -0.305 -3.448", "O -1.259 1.536 -3.218", "H 2.717 -0.720 2.799", "H 2.338 -1.355 0.440", "H 1.462 -2.797 2.257", "H -1.421 -1.095 1.484", "H -2.211 1.175 4.339", "H 0.162 0.937 4.981", "H -1.315 -1.062 4.888", "H 1.859 2.166 -1.449", "H -2.495 0.289 -0.416", "H 0.778 1.179 -0.595", "H 1.437 0.643 -2.073", "H 2.415 0.782 -0.694", "H -0.966 -2.680 -1.875", "H -0.889 -1.259 -1.244", "H 0.443 -1.029 -2.896", "H 0.064 0.314 -3.566", "H -1.474 1.146 -2.333", "H -2.071 1.447 -3.738"], "the products' complex": ["Ge -3.470 -0.609 0.472", "Si -1.669 -0.465 -1.114", "Ge -2.022 1.514 -2.434", "H 2.224 1.477 0.147", "O -0.045 -0.488 2.262", "O -0.228 -0.442 -0.378", "N 1.366 1.695 -0.411", "O 1.752 -2.141 -0.747", "O 3.637 0.902 1.098", "O 2.523 -1.472 1.836", "H -3.322 -1.825 1.421", "H -3.539 0.646 1.374", "H -4.852 -0.741 -0.215", "H -1.820 -1.632 -2.042", "H -3.396 1.515 -3.145", "H -1.969 2.791 -1.561", "H -0.945 1.691 -3.534", "H -0.180 -0.481 1.267", "H -0.693 -1.124 2.600", "H 0.710 0.843 -0.419", "H 1.634 1.939 -1.369", "H 0.884 2.498 0.006", "H 0.953 -1.538 -0.660", "H 1.390 -3.034 -0.844", "H 1.634 -1.166 2.133", "H 3.813 1.432 1.890", "H 2.342 -1.820 0.930", "H 3.285 0.036 1.436"]}, "run_times": ["search by a learned potential (OrbMol-v2) plus a model of solvation (28 atoms): 662 s on 32 vCPUs (AMD EPYC).", "convergence of saddles, with the descents to their ends, by B3LYP-D4 in C-PCM water, in PySCF, 2 runs (28 atoms): 799 to 1,200 s each on 8 vCPUs (AMD EPYC).", "relaxation of the lowest candidates by B3LYP-D4 in C-PCM water, in PySCF, 3 runs (28 atoms): 430 to 557 s each on 8 vCPUs (AMD EPYC, Intel Xeon).", "vibrations by B3LYP-D4 in C-PCM water, in PySCF, 6 runs (17 to 28 atoms): 131 to 1,185 s each on 16 vCPUs (AMD EPYC, Intel Xeon).", "search by a learned potential (OrbMol-v2) plus a model of solvation, 3 runs (11 to 17 atoms): 15 to 508 s each on 16 vCPUs (AMD EPYC, Intel Xeon).", "relaxation of the lowest candidates by B3LYP-D4 in C-PCM water, in PySCF, 5 runs (3 to 17 atoms): 17 to 174 s each on 4 vCPUs (AMD EPYC).", "vibrations by B3LYP-D4 in C-PCM water, in PySCF, 4 runs (3 to 12 atoms): 7 to 295 s each on 4 vCPUs (AMD EPYC).", "search by a learned potential (OrbMol-v2) plus a model of solvation, 2 runs (3 to 4 atoms): 10 to 60 s each on 4 vCPUs (AMD EPYC).", "def2-TZVPD single points in PySCF, in four functionals in SMD water, and in ωB97M-V also in C-PCM and a vacuum, 10 runs (3 to 28 atoms): 18 to 1,005 s each on 4 vCPUs (AMD EPYC, Intel Xeon).", "ωB97M-V/def2-QZVPPD single point in SMD water, in PySCF, 5 runs (28 atoms): 251 to 316 s each on 16 vCPUs (AMD EPYC).", "ωB97M-V/def2-QZVPPD single point in SMD water, in PySCF, 2 runs (11 to 17 atoms): 48 to 157 s each on 4 vCPUs (AMD EPYC)."]}